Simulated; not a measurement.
{"formula": "FrY2CuS4", "space_group": "Cmcm", "property": "electric field gradients and quadrupole couplings", "method": {"name": "r²SCAN", "program": "dft", "known_error": "In our tests on 74 crystals, 83 quadrupole couplings of various elements lay typically 10% from the measured ones, and within 25% four times in five, though small ones can be far off."}, "notes": ["The gradients are for atoms at rest. Vzz is the tensor's principal value of largest size. A coupling is the size of eQVzz/h, for the isotope's tabulated quadrupole moment Q (Stone, IAEA, INDC(NDS)-0833, 2021). A site's number counts its element's sites in the structure's order.", "We haven't compared a gradient at Fr with measurement, so the known error doesn't cover it.", "The values leave out spin–orbit coupling.", "The remaining notes are on the crystal's structure and ground state.", "Nearly all the compounds of Fr from which the hull is built are copies of like elements' compounds, so a missing competing phase is likelier than usual.", "r²SCAN puts Cu's and Ag's filled d levels too high, so such a compound's gap is typically 0.6 to 1.1 eV too narrow, and can close."], "caution": "Some of these results are doubtful; see the notes after them.", "values": {"sites": {"Fr": {"Vzz_1e21_V_per_m2": -14.2, "asymmetry": 0.93}, "Y": {"Vzz_1e21_V_per_m2": 1.35, "asymmetry": 0.57}, "Cu": {"Vzz_1e21_V_per_m2": -3.39, "asymmetry": 0.25, "Vzz_axis": "along a", "isotope": "63Cu", "quadrupole_coupling_size_MHz": 18.0, "highest_NQR_line_MHz": 9.12}, "S1": {"Vzz_1e21_V_per_m2": -2.97, "asymmetry": 0.57, "isotope": "33S", "quadrupole_coupling_size_MHz": 4.99, "highest_NQR_line_MHz": 2.62}, "S2": {"Vzz_1e21_V_per_m2": 4.82, "asymmetry": 0.16, "isotope": "33S", "quadrupole_coupling_size_MHz": 8.09, "highest_NQR_line_MHz": 4.06}, "S3": {"Vzz_1e21_V_per_m2": 3.43, "asymmetry": 0.34, "isotope": "33S", "quadrupole_coupling_size_MHz": 5.75, "highest_NQR_line_MHz": 2.93}}}, "structure": {"cell": {"a": 4.018, "b": 14.192, "c": 13.9}, "sites": [["Fr", "4c", 0, 0.1043, 0.25], ["Y", "8f", 0, 0.3657, 0.0606], ["Cu", "4c", 0, 0.8293, 0.25], ["S", "4a", 0, 0, 0], ["S", "4c", 0, 0.4126, 0.25], ["S", "8f", 0, 0.2543, 0.6044]], "relaxed_in": "r²SCAN", "starting_structure": "a guess, made by putting other elements into another crystal's structure, with its cell estimated from like compounds, by learned potentials and a fit to DFT's volumes"}, "ground_state": {"method": "r²SCAN", "program": "dft", "energy_above_hull_meV_per_atom": 0, "magnetic_order": "none"}, "notes_on_the_results": {"notes": ["By Löwdin's projections, Cu's d orbitals hold 9.78 electrons, and dxy + dx²−y² − (dxz + dyz)/2 − dz² is −0.02, with z along the axis of Vzz. These counts move charge from anions to cations, so they compare only between sites with like neighbours, and to about 0.03 electron. A positive imbalance makes Vzz more positive, but uneven p orbitals, which aren't counted, often outweigh it.", "Where the asymmetry is near 1, Vzz's sign and axis say little."]}, "run_times": {"this_property": ["r²SCAN single point with electric field gradients (16 atoms, 96 k-points): 43 s on 4 vCPUs (Intel Xeon).", "r²SCAN single point (16 atoms, 96 k-points): 64 s on 4 vCPUs (Intel Xeon).", "Together these used 7.1 vCPU-minutes."]}}